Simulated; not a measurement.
{"formula": "HgAl2Se4", "space_group": "I-4", "property": "point defect", "of": {"defect": "Li on Hg's site"}, "method": {"name": "DD-RSH-CAM supercell at one k-point, with the atoms held where r²SCAN left them after a search in PBEsol, and corrected for its size", "program": "VASP 6.6.1, with our DFT code for the band gap and the permittivities, and pydefect 0.10.1 for the correction", "known_error": "Four deep acceptors' levels were 0.4 to 1.2 eV deeper than measured."}, "notes": ["Charges from +3 to −1 were calculated, in a supercell of 56 atoms whose images lie 11.6 Å apart. There, at one mean-value k-point, away from Γ, VASP relaxed 14 defect structures with PBEsol, and then, with r²SCAN, the best at each charge that the defect held. A relaxation stops, often at its first step in the second functional, once it is predicted to gain under 4 meV more in the first or 8 meV in the second, and that gain is counted. One that runs out of steps may have up to 50 meV left. The size correction (after Kumagai and Oba) uses a static permittivity of 10.0 to 11.5 by axis.", "VASP then ran DD-RSH-CAM on four of the defect's structures and on the perfect cell, with the atoms held. Those are the states that were stable in r²SCAN or might become so, and the hybrid hasn't tested any other charge. The valence-band top is the perfect cell's highest level, moved by r²SCAN's step from its k-point to the true top, and the gap of 2.9 eV is DD-RSH-CAM's by our DFT code. These values leave out spin–orbit coupling, which narrows the ground state's gap by 0.12 eV. DD-RSH-CAM's share of exact exchange falls from 100% at short range to 16% at long range, which is the inverse of the crystal's electronic permittivity, and is half way between at 0.4 Å.", "This Li has no valence electron left to give once the defect's charge is −1, so at +1 the further holes are on the host's atoms. Only the nearest neighbours are listed, so longer bonds may be left out.", "The remaining notes are on the crystal's structure and ground state.", "The gap in r²SCAN is typically 20 to 30% too narrow, by our tests.", "With spin–orbit coupling a gap in r²SCAN is usually too narrow, so it needn't be nearer the real one than the gap without."], "caution": "Some of these results are doubtful; see the notes after them.", "values": {"host_band_gap_eV": 2.9, "stable_charges": [1, 0, -1], "further_charges_may_be_stable": true, "transition_levels": [{"charges": "+1/0", "above_valence_band_eV": 0.54, "below_conduction_band_eV": 2.36}, {"charges": "0/-1", "above_valence_band_eV": 0.62, "below_conduction_band_eV": 2.28}]}, "structure": {"cell": {"a": 5.811, "c": 10.819}, "sites": [["Hg", "2a", 0, 0, 0], ["Al", "2b", 0, 0, 0.5], ["Al", "2c", 0, 0.5, 0.25], ["Se", "8g", 0.2279, 0.2307, 0.6377]], "relaxed_in": "r²SCAN", "starting_structure": "a measured one from the Crystallography Open Database"}, "ground_state": {"method": "r²SCAN", "program": "our DFT code", "energy_above_hull_meV_per_atom": 0, "magnetic_order": "none"}, "notes_on_the_results": {"notes": ["As the Fermi level rises through the gap, the defect's charge goes from +1 to 0, then −1. (+1/0) lies 0.54 eV above the valence-band top and 2.36 eV below the conduction-band bottom. (0/−1) lies 0.62 eV above the valence-band top and 2.28 eV below the conduction-band bottom.", "Counting from the valence-band top, the study from r²SCAN's energies, in HSE06's gap of 2.4 eV, has (0/−1) at 0.69 eV. That puts (0/−1) 1.72 eV below HSE06's conduction-band bottom. That study's energy at a charge of 0 isn't plain r²SCAN's, whose self-interaction tends to spread a carrier. The trapped hole's energy is taken from its orbital, as calculated in the same structure without that carrier.", "At a charge of −1, it has 4 Se at 2.58 Å, where Hg had 4 Se at 2.68 Å. At a charge of 0, with one unpaired electron and 60% of the atoms' spin on one Se, it has 4 Se at 2.50 to 2.67 Å, where Hg had 4 Se at 2.68 Å, and lies 0.3 Å off the site. At a charge of +1, it has 4 Se at 2.50 to 2.67 Å, where Hg had 4 Se at 2.68 Å, and one Se atom has moved 0.9 Å off its site, and two Se have formed a bond of 2.42 Å.", "With self-interaction taken out, the study in r²SCAN traps a hole 0.69 eV from the valence-band top, at a charge of 0. Methods can differ by half an eV or more on such a carrier, even on one structure.", "No starting structure put a second hole into the first one's distortion, so a state with two may lie lower than any here, which would deepen its level or add one.", "The charge 0 is stable by only 0.04 eV, which is within this method's error, so it may not be stable at all. In the study in r²SCAN, the last hole at a charge of +1 is bound hardly more deeply, if at all, than one that traps itself in the perfect crystal, which gains 0.24 eV with its self-interaction avoided. So it may belong or pass to the host, and that charge may not be stable.", "The remaining notes are on the crystal's structure and ground state.", "Learned potentials relaxed some other structures of this formula and put them higher, and DFT didn't calculate them, so one may still be lower."]}, "run_times": {"this_property": ["Our DFT code, r²SCAN DFPT permittivity and Born charges with their ground state (7 atoms, 75 k-points, 7×7×7 k-mesh for the density and further k-points of its own for the field's response): 35 s on 16 vCPUs (AMD EPYC).", "Our DFT code, RPA@r²SCAN dielectric matrix at one q-point with its ground state (7 atoms, 4 k-points, 762 empty bands, 150 eV screening cutoff): 10 s on 16 vCPUs (Intel Xeon).", "Our DFT code, DD-RSH-CAM single point (7 atoms, 4×4×4 k-mesh): 27 s on 16 vCPUs (Intel Xeon).", "Our DFT code, DD-RSH-CAM's screened stand-in single point with band energies (7 atoms, 4×4×4 k-mesh, bands at 1 k-point): 48 s on 16 vCPUs (Intel Xeon).", "Our DFT code, r²SCAN single point (7 atoms, 4×4×4 k-mesh): 8 s on 4 vCPUs (Intel Xeon).", "Our DFT code, HSE06 single point with band energies (7 atoms, 4×4×4 k-mesh, bands at 1 k-point): 36 s on 16 vCPUs (Intel Xeon).", "Our DFT code, r²SCAN single point with band energies (7 atoms, 5×5×5 k-mesh, bands at 4 k-points): 9 s on 4 vCPUs (Intel Xeon).", "Our DFT code, r²SCAN DFPT Γ-point phonons, permittivity and Born charges with their ground state (7 atoms, 75 k-points, 7×7×7 k-mesh for the density and further k-points of its own for the field's response): 49 s on 16 vCPUs (AMD EPYC).", "pydefect, finite-size charge corrections, 21 runs: 2 to 3 s each on 4 vCPUs, summing to 44 s.", "Its runs, timed or not, include those on the perfect crystal, and the semilocal search for the defect's structures."]}}